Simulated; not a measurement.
{"material": "RhIn on Ge(110)", "family": "metallic compounds on silicon and germanium", "design": {"semiconductor": "Ge", "face": "(110)", "contact": "RhIn"}, "name": "RhIn on Ge(110)", "semiconductor": "Ge", "semiconductor_face": "(110)", "contact": "RhIn", "contact_structure": "relaxed from COD 1539275", "contact_space_group": "Pm-3m", "spin": "none, so any magnetic order is left out", "terminating_element": null, "segregated_element": null, "method": "Periodic cells of alternating semiconductor and contact, each with two interfaces and its own orientation of the contact, which takes the strain. The learned potential PET-MAD chose each cell's endings and arrangement. Our DFT code then relaxed all but the semiconductor's middle in r²SCAN (PAW, 480 eV). A barrier joins r²SCAN's Fermi level to the bulk's HSE06 band edges through the electrostatic potential in that middle, with spin–orbit coupling in the valence edge. It and the interface energy are means of the cell's two interfaces. The interface energy is against the bulk semiconductor and the strained contact, whose strain energy is the learned potential's, at the chemical potentials given, which are in the middle of any range that is left free, and against the pure element for any added atoms. That with no reservoir has each cell at the potentials that favour it least, of those that the two crystals allow. A relaxation has settled once its forces are under 0.12 eV/Å and the next step promises under 0.03 eV, or once they are under 0.35 eV/Å and two steps have gained under 0.03 eV.", "check_against_measurements": {"summary": "This method failed its comparison with measurements on such contacts. Against published barriers of 12 compound contacts on Si and Ge, half of them sputtered nitrides and most with one reading, it was 0.30 eV off (root mean square). The difference between two contacts was 0.36 eV off, which is worse than the 0.26 eV of predicting none, and had the right sign in only 7 of 18 pairs that differ by 0.2 eV or more. Three of the nitrides, including the worst miss, had an amorphous layer at the interface, which the calculation lacks, but it fails without them too. SiGe and interface energies are unchecked. So these values are this method's, and aren't known to be a real contact's.", "properties": {}}, "known_limit": "In the comparison with measurements, six of the seven contacts on Ge whose electron barriers were calculated under 0.35 eV measure 0.49 to 0.60 eV. So a low calculated electron barrier on Ge, or a high one for holes, is probably not a real contact's.", "notes": ["every interface is clean and at 0 K; the search lets the outer 3 to 4 Å of each crystal mix, which for a reactive metal can take up most or all of the contact, as that may be only 11 Å thick", "the search is short and can miss the lowest arrangement, and the barriers have no image lowering or band bending", "the k-mesh is shifted to leave out the zone's centre, so states at a band's very edge aren't sampled; a negative barrier means that the Fermi level lies in the band, and its size is rough", "VASP supplied the band edges' small steps from the k-mesh to the true extrema, and the spin–orbit shift"], "caution": "Some of these results are doubtful; see the notes after them.", "electron_barrier_eV": 0.59, "hole_barrier_eV": 0.06, "hse06_band_gap_eV": 0.65, "interface_energy_J_per_m2": 0.49, "interface_energy_with_no_reservoir_J_per_m2": 0.85, "values_are": "means over the cells", "cells_without_a_result": 0, "barrier_standard_error_eV": 0.07, "barrier_standard_error_is": "from the 0.14 eV by which such a contact's cells usually scatter", "chemical_potentials_against_the_elements_eV": {"Ge": 0.0, "Rh": -0.52, "In": -0.52}, "cells": [{"contact_face": "(100)", "contact_strains_percent": [2.3, -3.6], "area_angstrom2": 91.1, "formula": "Ge104In37Rh46", "electron_barrier_eV": 0.58, "hole_barrier_eV": 0.07, "interface_energy_J_per_m2": 0.34, "rough_electron_barriers_at_the_semiconductors_upper_and_lower_faces_from_the_field_in_its_middle_eV": [0.46, 0.71], "k_mesh": [4, 4, 1], "largest_force_eV_per_angstrom": 0.117, "relaxation_settled": true, "thickest_mixed_layer_angstrom": 2.0, "contact_atoms": 83, "contact_atoms_over_3.6_angstrom_from_the_semiconductors": 46, "structure_from_the_learned_potential": {"lattice_angstrom": [[8.027, 5.676, 0.0], [-8.027, 5.676, 0.0], [-0.459, -0.537, 40.499]], "species": ["Rh", "Rh", "Rh", "Rh", "Rh", "Rh", "Rh", "Rh", "Rh", "In", "In", "In", "In", "In", "In", "In", "In", "In", "Rh", "Rh", "Rh", "Rh", "Rh", "Rh", "Rh", "Rh", "Rh", "Ge", "Ge", "Ge", "Ge", "Ge", "Ge", "Ge", "Ge", "Ge", "Rh", "Ge", "Ge", "Ge", "Ge", "Ge", "Ge", "Ge", "Ge", "Ge", "Ge", "Ge", "Ge", "Ge", "Ge", "Ge", "Ge", "Ge", "Ge", "Ge", "Ge", "Ge", "Ge", "Ge", "Ge", "Ge", "Ge", "Ge", "Ge", "Ge", "Ge", "Ge", "Ge", "Ge", "Ge", "Ge", "Ge", "Ge", "Ge", "Ge", "Ge", "Ge", "Ge", "Ge", "Ge", "Ge", "Ge", "Ge", "Ge", "Ge", "Ge", "Ge", "Ge", "Ge", "Ge", "Ge", "Ge", "Ge", "Ge", "Ge", "Ge", "Ge", "Ge", "Ge", "Ge", "Ge", "Ge", "Ge", "Ge", "Ge", "Ge", "Ge", "Ge", "Ge", "Ge", "Ge", "Ge", "Ge", "Ge", "Ge", "Ge", "Ge", "Ge", "Ge", "Ge", "Ge", "Ge", "Ge", "In", "Ge", "Ge", "Ge", "Ge", "Ge", "Ge", "Ge", "Ge", "Rh", "Rh", "Rh", "Rh", "Rh", "Rh", "Rh", "Rh", "Rh", "In", "In", "In", "In", "In", "In", "In", "In", "In", "Rh", "Rh", "Rh", "Rh", "Rh", "Rh", "Rh", "Rh", "Rh", "In", "In", "In", "In", "In", "In", "In", "In", "In", "Rh", "Rh", "Rh", "Rh", "Rh", "Rh", "Rh", "Rh", "Rh", "In", "In", "In", "In", "In", "In", "In", "In", "In"], "cartesian_positions_angstrom": [[4.188, 7.969, -16.931], [-0.29, 7.341, -16.911], [-2.058, 4.808, -16.913], [6.857, 6.071, -16.908], [0.632, 2.919, -16.907], [1.51, 9.865, -16.898], [2.391, 5.408, -16.9], [-2.961, 9.22, -16.892], [-4.744, 6.727, -16.891], [1.964, 7.627, -15.336], [-6.969, 6.401, -15.322], [4.587, 5.748, -15.33], [-4.248, 4.501, -15.292], [-1.622, 2.623, -15.29], [0.134, 5.117, -15.291], [-2.501, 7.016, -15.287], [-0.697, 9.561, -15.265], [2.841, 3.223, -15.203], [6.638, 6.17, -13.553], [1.748, 9.771, -13.507], [-0.199, 7.395, -13.494], [2.194, 5.419, -13.463], [4.125, 7.876, -13.441], [-2.782, 9.193, -13.421], [-4.585, 6.682, -13.366], [-2.05, 4.817, -13.362], [0.46, 2.893, -13.273], [-7.046, 6.22, -12.535], [4.454, 5.601, -12.321], [-2.342, 7.094, -12.259], [1.939, 7.663, -12.242], [2.873, 3.24, -12.174], [0.107, 5.111, -12.189], [-1.756, 2.549, -12.155], [-4.2, 4.451, -12.142], [-0.606, 9.738, -12.141], [1.976, 1.568, -10.62], [-7.971, 5.687, -10.032], [-4.315, 5.687, -9.96], [-1.901, 1.534, -9.897], [4.101, 5.827, -9.898], [1.996, 7.099, -9.875], [-2.122, 6.874, -9.854], [0.01, 5.663, -9.824], [2.04, 2.614, -8.308], [-2.038, 8.532, -8.042], [3.953, 4.21, -8.035], [-0.017, 9.94, -8.026], [-4.057, 4.268, -7.993], [1.984, 8.56, -7.955], [-1.984, 2.935, -7.945], [0.122, 4.152, -7.944], [2.007, 7.095, -6.02], [-2.007, 7.095, -6.02], [6.02, 7.095, -6.02], [-6.02, 7.095, -6.02], [-4.013, 5.676, -6.02], [0.0, 0.0, -6.02], [0.0, 5.676, -6.02], [4.013, 5.676, -6.02], [-4.013, 4.257, -4.013], [0.0, 9.932, -4.013], [0.0, 4.257, -4.013], [4.013, 4.257, -4.013], [-2.007, 8.514, -4.013], [2.007, 2.838, -4.013], [2.007, 8.514, -4.013], [-2.007, 2.838, -4.013], [-2.007, 7.095, -2.007], [-6.02, 7.095, -2.007], [2.007, 7.095, -2.007], [6.02, 7.095, -2.007], [-8.027, 5.676, -2.007], [4.013, 5.676, -2.007], [-4.013, 5.676, -2.007], [0.0, 5.676, -2.007], [0.0, 9.932, 0.0], [4.013, 4.257, 0.0], [-4.013, 4.257, 0.0], [0.0, 4.257, 0.0], [2.007, 2.838, 0.0], [-2.007, 2.838, 0.0], [-2.007, 8.514, 0.0], [2.007, 8.514, 0.0], [-6.02, 7.095, 2.007], [6.02, 7.095, 2.007], [-2.007, 7.095, 2.007], [2.007, 7.095, 2.007], [4.013, 5.676, 2.007], [0.0, 5.676, 2.007], [-8.027, 5.676, 2.007], [-4.013, 5.676, 2.007], [4.013, 4.257, 4.013], [0.0, 4.257, 4.013], [0.0, 9.932, 4.013], [-4.013, 4.257, 4.013], [-2.007, 2.838, 4.013], [2.007, 8.514, 4.013], [2.007, 2.838, 4.013], [-2.007, 8.514, 4.013], [6.02, 7.095, 6.02], [2.007, 7.095, 6.02], [-6.02, 7.095, 6.02], [-2.007, 7.095, 6.02], [0.0, 5.676, 6.02], [-4.013, 5.676, 6.02], [4.013, 5.676, 6.02], [0.0, 0.0, 6.02], [-0.024, 4.201, 7.968], [2.041, 2.883, 7.976], [-2.047, 2.86, 7.996], [4.054, 4.248, 8.011], [-4.042, 4.282, 8.069], [-1.991, 8.486, 8.056], [1.985, 8.502, 8.079], [0.011, 9.961, 8.098], [-2.012, 1.458, 9.978], [-0.066, 5.514, 9.991], [4.043, 5.679, 9.988], [1.935, 6.938, 10.007], [2.097, 1.596, 10.024], [0.082, 0.173, 10.055], [-1.943, 7.111, 10.132], [-4.096, 5.613, 10.18], [-1.213, 8.897, 12.142], [-0.172, 4.586, 12.312], [2.257, 2.627, 12.317], [-2.068, 2.074, 12.353], [-4.569, 4.201, 12.374], [4.152, 5.154, 12.384], [1.618, 7.171, 12.44], [-7.606, 5.668, 12.522], [-2.917, 6.509, 12.703], [1.975, 4.899, 13.535], [0.099, 2.324, 13.55], [-2.294, 4.242, 13.563], [1.298, 9.289, 13.604], [3.814, 7.515, 13.595], [-3.691, 8.676, 13.646], [6.2, 5.598, 13.677], [-5.403, 6.247, 13.705], [-0.503, 6.649, 13.753], [-1.177, 8.987, 15.358], [-4.711, 3.97, 15.463], [-2.072, 2.07, 15.485], [4.129, 5.227, 15.486], [-0.254, 4.557, 15.496], [-7.459, 5.842, 15.498], [1.551, 7.108, 15.5], [2.336, 2.706, 15.5], [-2.964, 6.476, 15.515], [6.396, 5.506, 17.068], [-0.729, 6.813, 17.077], [-3.398, 8.688, 17.079], [1.037, 9.317, 17.082], [-2.521, 4.268, 17.102], [-5.197, 6.155, 17.097], [3.728, 7.431, 17.117], [0.149, 2.382, 17.121], [1.943, 4.903, 17.126], [2.396, 2.691, 18.726], [4.176, 5.214, 18.728], [-2.073, 2.056, 18.728], [-2.962, 6.482, 18.722], [-1.18, 9.0, 18.707], [-7.43, 5.84, 18.722], [-0.297, 4.598, 18.728], [1.489, 7.117, 18.732], [-4.756, 3.958, 18.722], [-3.406, 8.684, 20.341], [6.399, 5.527, 20.344], [0.158, 2.379, 20.335], [-0.739, 6.801, 20.346], [1.045, 9.318, 20.35], [-5.195, 6.164, 20.336], [1.938, 4.9, 20.35], [3.724, 7.428, 20.348], [-2.522, 4.274, 20.346], [2.39, 2.691, 21.965], [4.167, 5.213, 21.961], [-2.064, 2.063, 21.961], [-2.973, 6.483, 21.965], [-1.185, 9.006, 21.973], [-7.424, 5.852, 21.958], [-0.291, 4.587, 21.96], [1.491, 7.108, 21.966], [-4.755, 3.968, 21.965]]}, "structure_relaxed_in_r2scan": {"lattice_angstrom": [[8.027, 5.676, 0.0], [-8.027, 5.676, 0.0], [-0.459, -0.551, 40.495]], "species": ["Rh", "Rh", "Rh", "Rh", "Rh", "Rh", "Rh", "Rh", "Rh", "In", "In", "In", "In", "In", "In", "In", "In", "In", "Rh", "Rh", "Rh", "Rh", "Rh", "Rh", "Rh", "Rh", "Rh", "Ge", "Ge", "Ge", "Ge", "Ge", "Ge", "Ge", "Ge", "Ge", "Rh", "Ge", "Ge", "Ge", "Ge", "Ge", "Ge", "Ge", "Ge", "Ge", "Ge", "Ge", "Ge", "Ge", "Ge", "Ge", "Ge", "Ge", "Ge", "Ge", "Ge", "Ge", "Ge", "Ge", "Ge", "Ge", "Ge", "Ge", "Ge", "Ge", "Ge", "Ge", "Ge", "Ge", "Ge", "Ge", "Ge", "Ge", "Ge", "Ge", "Ge", "Ge", "Ge", "Ge", "Ge", "Ge", "Ge", "Ge", "Ge", "Ge", "Ge", "Ge", "Ge", "Ge", "Ge", "Ge", "Ge", "Ge", "Ge", "Ge", "Ge", "Ge", "Ge", "Ge", "Ge", "Ge", "Ge", "Ge", "Ge", "Ge", "Ge", "Ge", "Ge", "Ge", "Ge", "Ge", "Ge", "Ge", "Ge", "Ge", "Ge", "Ge", "Ge", "Ge", "Ge", "Ge", "Ge", "Ge", "In", "Ge", "Ge", "Ge", "Ge", "Ge", "Ge", "Ge", "Ge", "Rh", "Rh", "Rh", "Rh", "Rh", "Rh", "Rh", "Rh", "Rh", "In", "In", "In", "In", "In", "In", "In", "In", "In", "Rh", "Rh", "Rh", "Rh", "Rh", "Rh", "Rh", "Rh", "Rh", "In", "In", "In", "In", "In", "In", "In", "In", "In", "Rh", "Rh", "Rh", "Rh", "Rh", "Rh", "Rh", "Rh", "Rh", "In", "In", "In", "In", "In", "In", "In", "In", "In"], "cartesian_positions_angstrom": [[4.193, 7.985, -16.913], [-0.298, 7.359, -16.904], [-2.066, 4.828, -16.91], [6.854, 6.085, -16.929], [0.644, 2.929, -16.912], [1.515, 9.872, -16.899], [2.395, 5.415, -16.884], [-2.953, 9.23, -16.915], [-4.744, 6.744, -16.909], [1.963, 7.636, -15.33], [-6.965, 6.422, -15.321], [4.598, 5.736, -15.318], [-4.235, 4.536, -15.283], [-1.628, 2.626, -15.29], [0.113, 5.122, -15.287], [-2.503, 7.041, -15.273], [-0.686, 9.597, -15.26], [2.853, 3.222, -15.177], [6.59, 6.207, -13.529], [1.819, 9.771, -13.518], [-0.187, 7.434, -13.522], [2.124, 5.442, -13.488], [4.105, 7.848, -13.486], [-2.682, 9.187, -13.424], [-4.522, 6.712, -13.366], [-2.071, 4.793, -13.358], [0.376, 2.93, -13.359], [-7.007, 6.277, -12.58], [4.403, 5.533, -12.347], [-2.308, 7.093, -12.254], [1.937, 7.679, -12.235], [2.796, 3.226, -12.23], [0.085, 5.11, -12.184], [-1.809, 2.574, -12.156], [-4.205, 4.455, -12.119], [-0.519, 9.774, -12.195], [1.994, 1.535, -10.544], [-7.95, 5.682, -10.042], [-4.302, 5.67, -9.925], [-1.89, 1.52, -9.903], [4.1, 5.812, -9.913], [2.011, 7.099, -9.868], [-2.12, 6.887, -9.844], [0.011, 5.67, -9.816], [2.038, 2.595, -8.282], [-2.039, 8.541, -8.03], [3.952, 4.204, -8.039], [-0.014, 9.941, -8.027], [-4.054, 4.245, -7.969], [1.981, 8.557, -7.945], [-1.979, 2.925, -7.948], [0.121, 4.143, -7.947], [2.007, 7.095, -6.02], [-2.007, 7.095, -6.02], [6.02, 7.095, -6.02], [-6.02, 7.095, -6.02], [-4.013, 5.676, -6.02], [0.0, 0.0, -6.02], [0.0, 5.676, -6.02], [4.013, 5.676, -6.02], [-4.013, 4.257, -4.013], [0.0, 9.932, -4.013], [0.0, 4.257, -4.013], [4.013, 4.257, -4.013], [-2.007, 8.514, -4.013], [2.007, 2.838, -4.013], [2.007, 8.514, -4.013], [-2.007, 2.838, -4.013], [-2.007, 7.095, -2.007], [-6.02, 7.095, -2.007], [2.007, 7.095, -2.007], [6.02, 7.095, -2.007], [-8.027, 5.676, -2.007], [4.013, 5.676, -2.007], [-4.013, 5.676, -2.007], [0.0, 5.676, -2.007], [0.0, 9.932, 0.0], [4.013, 4.257, 0.0], [-4.013, 4.257, 0.0], [0.0, 4.257, 0.0], [2.007, 2.838, 0.0], [-2.007, 2.838, 0.0], [-2.007, 8.514, 0.0], [2.007, 8.514, 0.0], [-6.02, 7.095, 2.007], [6.02, 7.095, 2.007], [-2.007, 7.095, 2.007], [2.007, 7.095, 2.007], [4.013, 5.676, 2.007], [0.0, 5.676, 2.007], [-8.027, 5.676, 2.007], [-4.013, 5.676, 2.007], [4.013, 4.257, 4.013], [0.0, 4.257, 4.013], [0.0, 9.932, 4.013], [-4.013, 4.257, 4.013], [-2.007, 2.838, 4.013], [2.007, 8.514, 4.013], [2.007, 2.838, 4.013], [-2.007, 8.514, 4.013], [6.02, 7.095, 6.02], [2.007, 7.095, 6.02], [-6.02, 7.095, 6.02], [-2.007, 7.095, 6.02], [0.0, 5.676, 6.02], [-4.013, 5.676, 6.02], [4.013, 5.676, 6.02], [0.0, 0.0, 6.02], [-0.019, 4.196, 7.962], [2.045, 2.881, 7.976], [-2.042, 2.866, 7.985], [4.058, 4.239, 7.998], [-4.038, 4.275, 8.053], [-1.987, 8.49, 8.04], [1.984, 8.503, 8.074], [0.016, 9.96, 8.098], [-2.007, 1.462, 9.966], [-0.092, 5.52, 9.977], [4.046, 5.675, 9.971], [1.93, 6.921, 9.986], [2.118, 1.583, 10.021], [0.086, 0.18, 10.056], [-1.966, 7.125, 10.116], [-4.064, 5.61, 10.153], [-1.256, 8.865, 12.19], [-0.174, 4.583, 12.294], [2.238, 2.646, 12.306], [-2.076, 2.091, 12.343], [-4.522, 4.222, 12.373], [4.164, 5.139, 12.369], [1.631, 7.188, 12.411], [-7.651, 5.623, 12.526], [-2.94, 6.491, 12.803], [1.97, 4.889, 13.528], [0.107, 2.332, 13.565], [-2.233, 4.208, 13.594], [1.338, 9.276, 13.599], [3.801, 7.487, 13.604], [-3.743, 8.695, 13.677], [6.169, 5.632, 13.703], [-5.458, 6.268, 13.688], [-0.442, 6.647, 13.757], [-1.165, 8.979, 15.326], [-4.699, 3.993, 15.429], [-2.074, 2.077, 15.466], [4.116, 5.226, 15.462], [-0.241, 4.562, 15.48], [-7.469, 5.825, 15.466], [1.564, 7.124, 15.475], [2.324, 2.699, 15.488], [-2.961, 6.498, 15.52], [6.391, 5.511, 17.048], [-0.72, 6.815, 17.072], [-3.398, 8.705, 17.074], [1.047, 9.316, 17.077], [-2.519, 4.267, 17.074], [-5.21, 6.16, 17.087], [3.727, 7.431, 17.091], [0.154, 2.381, 17.092], [1.942, 4.909, 17.104], [2.395, 2.697, 18.708], [4.168, 5.222, 18.713], [-2.072, 2.06, 18.704], [-2.961, 6.483, 18.702], [-1.175, 9.003, 18.69], [-7.433, 5.844, 18.704], [-0.295, 4.598, 18.708], [1.498, 7.115, 18.718], [-4.748, 3.959, 18.701], [-3.401, 8.687, 20.327], [6.39, 5.534, 20.329], [0.158, 2.385, 20.315], [-0.732, 6.8, 20.34], [1.056, 9.312, 20.341], [-5.195, 6.165, 20.309], [1.934, 4.905, 20.349], [3.726, 7.432, 20.347], [-2.518, 4.272, 20.328], [2.392, 2.69, 21.959], [4.16, 5.215, 21.962], [-2.058, 2.07, 21.96], [-2.974, 6.48, 21.954], [-1.178, 9.007, 21.965], [-7.42, 5.854, 21.949], [-0.291, 4.585, 21.965], [1.495, 7.104, 21.975], [-4.75, 3.972, 21.962]]}}, {"contact_face": "(100)", "contact_strains_percent": [2.3, -3.6], "area_angstrom2": 91.1, "formula": "Ge112In38Rh45", "electron_barrier_eV": 0.61, "hole_barrier_eV": 0.04, "interface_energy_J_per_m2": 0.46, "k_mesh": [4, 2, 1], "largest_force_eV_per_angstrom": 0.118, "relaxation_settled": true, "thickest_mixed_layer_angstrom": 0.9, "contact_atoms": 83, "contact_atoms_over_3.6_angstrom_from_the_semiconductors": 49, "structure_from_the_learned_potential": {"lattice_angstrom": [[4.013, 5.676, 0.0], [-12.04, 5.676, 0.0], [0.217, -3.396, 42.916]], "species": ["Rh", "Rh", "Rh", "Rh", "Rh", "Rh", "Rh", "Rh", "Rh", "In", "In", "In", "In", "In", "In", "In", "In", "In", "Rh", "Rh", "Rh", "Rh", "Rh", "Rh", "Rh", "Ge", "Ge", "Ge", "Ge", "Ge", "Rh", "Rh", "Ge", "In", "Ge", "Ge", "Ge", "Ge", "Ge", "Ge", "Ge", "Ge", "Ge", "Ge", "Ge", "Ge", "Ge", "Ge", "Ge", "Ge", "Ge", "Ge", "Ge", "Ge", "Ge", "Ge", "Ge", "Ge", "Ge", "Ge", "Ge", "Ge", "Ge", "Ge", "Ge", "Ge", "Ge", "Ge", "Ge", "Ge", "Ge", "Ge", "Ge", "Ge", "Ge", "Ge", "Ge", "Ge", "Ge", "Ge", "Ge", "Ge", "Ge", "Ge", "Ge", "Ge", "Ge", "Ge", "Ge", "Ge", "Ge", "Ge", "Ge", "Ge", "Ge", "Ge", "Ge", "Ge", "Ge", "Ge", "Ge", "Ge", "Ge", "Ge", "Ge", "Ge", "Ge", "Ge", "Ge", "Ge", "Ge", "Ge", "Ge", "Ge", "Ge", "Ge", "Ge", "Ge", "Ge", "Ge", "Ge", "Ge", "Ge", "Ge", "Ge", "Ge", "Ge", "Ge", "Ge", "Ge", "Ge", "Ge", "Ge", "Ge", "In", "Rh", "Ge", "Ge", "Ge", "Ge", "Ge", "Ge", "Rh", "Rh", "Rh", "Rh", "Rh", "Rh", "Rh", "Rh", "In", "In", "In", "In", "In", "In", "In", "In", "In", "Rh", "Rh", "Rh", "Rh", "Rh", "Rh", "Rh", "Rh", "Rh", "In", "In", "In", "In", "In", "In", "In", "In", "In", "Rh", "Rh", "Rh", "Rh", "Rh", "Rh", "Rh", "Rh", "Rh", "In", "In", "In", "In", "In", "In", "In", "In", "In"], "cartesian_positions_angstrom": [[-0.943, 6.128, -19.218], [-4.525, 3.578, -19.205], [-4.103, 6.723, -19.187], [-7.673, 4.216, -19.175], [-10.33, 7.962, -19.145], [-6.741, 10.548, -19.145], [-1.382, 2.941, -19.143], [-7.249, 7.324, -19.14], [2.182, 5.499, -19.126], [-8.531, 9.239, -17.604], [-2.735, 4.9, -17.602], [-2.288, 7.98, -17.595], [0.362, 4.295, -17.555], [-5.437, 8.558, -17.561], [-5.867, 5.466, -17.498], [-3.248, 1.64, -17.472], [-9.026, 6.08, -17.405], [-0.011, 1.11, -17.386], [-4.557, 3.607, -15.944], [-1.6, 3.039, -15.921], [-7.649, 4.082, -15.858], [2.406, 5.37, -15.72], [-3.934, 6.81, -15.713], [-6.626, 10.23, -15.658], [-7.219, 7.154, -15.615], [0.627, 3.342, -14.94], [-8.569, 9.021, -14.77], [-2.694, 4.868, -14.598], [-1.805, 7.609, -14.547], [-5.36, 8.367, -14.464], [-0.289, 5.476, -14.42], [-10.009, 7.181, -14.286], [-2.51, 1.472, -14.202], [-5.606, 5.323, -14.162], [-8.443, 5.451, -14.024], [0.062, 0.162, -13.87], [-0.058, 4.325, -12.263], [-10.102, 8.434, -12.157], [-1.997, 8.451, -12.142], [-4.0, 4.285, -12.13], [-2.013, 2.747, -12.081], [-5.948, 8.637, -12.024], [-8.083, 9.913, -11.964], [-7.936, 4.319, -11.876], [-0.019, 5.613, -10.12], [-1.984, 7.074, -10.092], [-3.987, 5.654, -10.08], [-5.962, 7.118, -10.073], [-10.067, 7.112, -10.058], [-2.05, 1.386, -10.041], [-8.05, 11.346, -9.983], [-8.004, 5.772, -9.959], [-1.995, 8.494, -8.06], [-0.018, 4.26, -8.055], [-2.019, 2.821, -8.039], [1.99, 2.837, -8.036], [-5.993, 8.519, -8.039], [-4.011, 4.261, -8.042], [-8.001, 4.27, -8.018], [-8.025, 9.914, -8.004], [-6.02, 7.095, -6.02], [-2.007, 7.095, -6.02], [-10.033, 7.095, -6.02], [-2.007, 1.419, -6.02], [-8.027, 5.676, -6.02], [-4.013, 5.676, -6.02], [0.0, 0.0, -6.02], [0.0, 5.676, -6.02], [-8.027, 4.257, -4.013], [-4.013, 4.257, -4.013], [-8.027, 9.932, -4.013], [0.0, 4.257, -4.013], [-6.02, 8.514, -4.013], [-6.02, 2.838, -4.013], [2.007, 2.838, -4.013], [-2.007, 2.838, -4.013], [-6.02, 7.095, -2.007], [-2.007, 7.095, -2.007], [-10.033, 7.095, -2.007], [-2.007, 1.419, -2.007], [-8.027, 5.676, -2.007], [-4.013, 5.676, -2.007], [0.0, 0.0, -2.007], [0.0, 5.676, -2.007], [-8.027, 4.257, 0.0], [-4.013, 4.257, 0.0], [-8.027, 9.932, 0.0], [0.0, 4.257, 0.0], [-6.02, 8.514, 0.0], [-6.02, 2.838, 0.0], [2.007, 2.838, 0.0], [-2.007, 2.838, 0.0], [-6.02, 7.095, 2.007], [-2.007, 7.095, 2.007], [-10.033, 7.095, 2.007], [-2.007, 1.419, 2.007], [-8.027, 5.676, 2.007], [-4.013, 5.676, 2.007], [0.0, 0.0, 2.007], [0.0, 5.676, 2.007], [-8.027, 4.257, 4.013], [-4.013, 4.257, 4.013], [-8.027, 9.932, 4.013], [0.0, 4.257, 4.013], [-6.02, 8.514, 4.013], [-6.02, 2.838, 4.013], [2.007, 2.838, 4.013], [-2.007, 2.838, 4.013], [-6.02, 7.095, 6.02], [-2.007, 7.095, 6.02], [-10.033, 7.095, 6.02], [-2.007, 1.419, 6.02], [-8.027, 5.676, 6.02], [-4.013, 5.676, 6.02], [0.0, 0.0, 6.02], [0.0, 5.676, 6.02], [-0.018, 4.178, 7.954], [-6.006, 8.606, 7.939], [-8.038, 9.962, 7.999], [-7.96, 4.229, 8.015], [-10.021, 8.503, 8.052], [-2.07, 2.838, 8.063], [-4.067, 4.279, 8.106], [-1.988, 8.421, 8.122], [-6.0, 7.246, 9.915], [0.025, 0.101, 9.93], [0.04, 5.416, 10.009], [-7.934, 5.7, 9.969], [-2.099, 1.344, 10.035], [-9.909, 7.141, 10.119], [-4.112, 5.697, 10.18], [-1.94, 6.936, 10.166], [-8.218, 10.061, 11.908], [-6.409, 8.359, 12.085], [0.936, 4.079, 12.173], [-9.07, 7.744, 12.364], [-8.114, 5.327, 12.412], [-2.494, 1.573, 12.518], [-1.747, 7.711, 12.533], [-4.963, 5.235, 12.551], [-2.046, 4.638, 12.564], [0.791, 1.259, 13.02], [-6.211, 10.46, 13.525], [-3.84, 3.282, 13.708], [-6.705, 3.863, 13.801], [2.809, 5.514, 13.821], [-0.295, 6.007, 13.855], [-6.479, 6.779, 13.828], [-0.855, 2.847, 13.898], [-3.292, 6.374, 13.99], [-7.924, 8.958, 15.278], [-4.761, 8.382, 15.327], [1.06, 4.005, 15.524], [-8.383, 5.831, 15.501], [-2.072, 4.607, 15.675], [-2.533, 1.49, 15.679], [-1.592, 7.744, 15.676], [-5.173, 5.176, 15.672], [-11.438, 6.485, 15.72], [-6.57, 7.159, 17.08], [-6.095, 10.193, 17.098], [2.826, 5.178, 17.205], [-7.041, 3.93, 17.18], [-9.629, 7.788, 17.182], [-0.705, 2.74, 17.246], [-3.428, 6.493, 17.264], [-0.28, 5.869, 17.3], [-3.858, 3.337, 17.313], [-1.656, 7.754, 18.892], [-2.078, 4.605, 18.899], [-2.491, 1.441, 18.881], [-4.795, 8.368, 18.808], [-5.25, 5.235, 18.843], [-7.857, 9.005, 18.817], [-8.337, 5.855, 18.774], [1.07, 3.96, 18.875], [-11.415, 6.477, 18.841], [-3.454, 6.489, 20.49], [-3.881, 3.339, 20.503], [-0.284, 5.861, 20.5], [-6.562, 7.108, 20.461], [-7.018, 3.972, 20.464], [-9.636, 7.74, 20.483], [-6.085, 10.271, 20.465], [-0.718, 2.703, 20.491], [2.858, 5.225, 20.483], [-1.659, 7.747, 22.119], [-2.094, 4.605, 22.105], [-2.51, 1.439, 22.107], [-4.775, 8.379, 22.102], [-5.242, 5.224, 22.124], [-7.868, 9.01, 22.122], [-8.328, 5.858, 22.119], [1.076, 3.972, 22.119], [-11.417, 6.483, 22.13]]}, "structure_relaxed_in_r2scan": {"lattice_angstrom": [[4.013, 5.676, 0.0], [-12.04, 5.676, 0.0], [0.233, -3.436, 42.878]], "species": ["Rh", "Rh", "Rh", "Rh", "Rh", "Rh", "Rh", "Rh", "Rh", "In", "In", "In", "In", "In", "In", "In", "In", "In", "Rh", "Rh", "Rh", "Rh", "Rh", "Rh", "Rh", "Ge", "Ge", "Ge", "Ge", "Ge", "Rh", "Rh", "Ge", "In", "Ge", "Ge", "Ge", "Ge", "Ge", "Ge", "Ge", "Ge", "Ge", "Ge", "Ge", "Ge", "Ge", "Ge", "Ge", "Ge", "Ge", "Ge", "Ge", "Ge", "Ge", "Ge", "Ge", "Ge", "Ge", "Ge", "Ge", "Ge", "Ge", "Ge", "Ge", "Ge", "Ge", "Ge", "Ge", "Ge", "Ge", "Ge", "Ge", "Ge", "Ge", "Ge", "Ge", "Ge", "Ge", "Ge", "Ge", "Ge", "Ge", "Ge", "Ge", "Ge", "Ge", "Ge", "Ge", "Ge", "Ge", "Ge", "Ge", "Ge", "Ge", "Ge", "Ge", "Ge", "Ge", "Ge", "Ge", "Ge", "Ge", "Ge", "Ge", "Ge", "Ge", "Ge", "Ge", "Ge", "Ge", "Ge", "Ge", "Ge", "Ge", "Ge", "Ge", "Ge", "Ge", "Ge", "Ge", "Ge", "Ge", "Ge", "Ge", "Ge", "Ge", "Ge", "Ge", "Ge", "Ge", "Ge", "Ge", "Ge", "In", "Rh", "Ge", "Ge", "Ge", "Ge", "Ge", "Ge", "Rh", "Rh", "Rh", "Rh", "Rh", "Rh", "Rh", "Rh", "In", "In", "In", "In", "In", "In", "In", "In", "In", "Rh", "Rh", "Rh", "Rh", "Rh", "Rh", "Rh", "Rh", "Rh", "In", "In", "In", "In", "In", "In", "In", "In", "In", "Rh", "Rh", "Rh", "Rh", "Rh", "Rh", "Rh", "Rh", "Rh", "In", "In", "In", "In", "In", "In", "In", "In", "In"], "cartesian_positions_angstrom": [[-0.958, 6.152, -19.199], [-4.538, 3.606, -19.179], [-4.124, 6.755, -19.148], [-7.7, 4.229, -19.134], [-10.353, 7.973, -19.126], [-6.761, 10.556, -19.098], [-1.417, 2.978, -19.11], [-7.278, 7.346, -19.094], [2.175, 5.532, -19.085], [-8.553, 9.25, -17.532], [-2.744, 4.93, -17.539], [-2.305, 7.993, -17.557], [0.338, 4.323, -17.522], [-5.483, 8.576, -17.498], [-5.904, 5.512, -17.462], [-3.255, 1.658, -17.404], [-9.062, 6.128, -17.336], [-0.03, 1.144, -17.314], [-4.598, 3.639, -15.999], [-1.616, 3.072, -15.862], [-7.686, 4.112, -15.858], [2.375, 5.32, -15.728], [-3.96, 6.851, -15.732], [-6.61, 10.278, -15.611], [-7.226, 7.115, -15.546], [0.663, 3.364, -14.962], [-8.52, 9.057, -14.658], [-2.725, 4.942, -14.542], [-1.805, 7.613, -14.546], [-5.38, 8.366, -14.436], [-0.281, 5.464, -14.362], [-9.983, 7.202, -14.268], [-2.495, 1.443, -14.165], [-5.606, 5.328, -14.175], [-8.467, 5.437, -13.964], [-0.004, 0.244, -13.821], [-0.05, 4.312, -12.22], [-10.113, 8.41, -12.113], [-1.97, 8.45, -12.148], [-3.969, 4.303, -12.137], [-2.002, 2.722, -12.06], [-5.943, 8.62, -11.985], [-8.091, 9.868, -11.954], [-7.927, 4.292, -11.841], [-0.016, 5.604, -10.091], [-1.966, 7.081, -10.083], [-3.964, 5.655, -10.071], [-5.946, 7.102, -10.043], [-10.063, 7.083, -10.037], [-2.039, 1.359, -10.027], [-8.041, 11.327, -9.974], [-7.99, 5.77, -9.942], [-1.989, 8.501, -8.057], [-0.012, 4.247, -8.041], [-2.013, 2.814, -8.037], [1.993, 2.833, -8.033], [-5.986, 8.521, -8.032], [-4.0, 4.258, -8.041], [-7.996, 4.269, -8.01], [-8.02, 9.903, -8.0], [-6.02, 7.095, -6.02], [-2.007, 7.095, -6.02], [-10.033, 7.095, -6.02], [-2.007, 1.419, -6.02], [-8.027, 5.676, -6.02], [-4.013, 5.676, -6.02], [0.0, 0.0, -6.02], [0.0, 5.676, -6.02], [-8.027, 4.257, -4.013], [-4.013, 4.257, -4.013], [-8.027, 9.932, -4.013], [0.0, 4.257, -4.013], [-6.02, 8.514, -4.013], [-6.02, 2.838, -4.013], [2.007, 2.838, -4.013], [-2.007, 2.838, -4.013], [-6.02, 7.095, -2.007], [-2.007, 7.095, -2.007], [-10.033, 7.095, -2.007], [-2.007, 1.419, -2.007], [-8.027, 5.676, -2.007], [-4.013, 5.676, -2.007], [0.0, 0.0, -2.007], [0.0, 5.676, -2.007], [-8.027, 4.257, 0.0], [-4.013, 4.257, 0.0], [-8.027, 9.932, 0.0], [0.0, 4.257, 0.0], [-6.02, 8.514, 0.0], [-6.02, 2.838, 0.0], [2.007, 2.838, 0.0], [-2.007, 2.838, 0.0], [-6.02, 7.095, 2.007], [-2.007, 7.095, 2.007], [-10.033, 7.095, 2.007], [-2.007, 1.419, 2.007], [-8.027, 5.676, 2.007], [-4.013, 5.676, 2.007], [0.0, 0.0, 2.007], [0.0, 5.676, 2.007], [-8.027, 4.257, 4.013], [-4.013, 4.257, 4.013], [-8.027, 9.932, 4.013], [0.0, 4.257, 4.013], [-6.02, 8.514, 4.013], [-6.02, 2.838, 4.013], [2.007, 2.838, 4.013], [-2.007, 2.838, 4.013], [-6.02, 7.095, 6.02], [-2.007, 7.095, 6.02], [-10.033, 7.095, 6.02], [-2.007, 1.419, 6.02], [-8.027, 5.676, 6.02], [-4.013, 5.676, 6.02], [0.0, 0.0, 6.02], [0.0, 5.676, 6.02], [-0.017, 4.188, 7.938], [-6.006, 8.619, 7.922], [-8.014, 9.996, 8.001], [-7.959, 4.233, 8.007], [-9.999, 8.557, 8.01], [-2.058, 2.842, 8.054], [-4.05, 4.271, 8.08], [-1.982, 8.434, 8.104], [-5.982, 7.211, 9.858], [0.084, 0.207, 9.898], [0.049, 5.435, 9.982], [-7.967, 5.751, 9.931], [-2.09, 1.348, 10.025], [-9.883, 7.265, 10.092], [-4.102, 5.675, 10.142], [-1.943, 6.935, 10.129], [-8.061, 10.206, 11.895], [-6.416, 8.33, 11.992], [0.899, 4.085, 12.156], [-9.085, 8.006, 12.316], [-8.131, 5.489, 12.39], [-2.456, 1.551, 12.527], [-1.783, 7.661, 12.52], [-4.951, 5.202, 12.529], [-2.061, 4.53, 12.488], [0.987, 1.131, 13.06], [-6.026, 10.214, 13.566], [-3.896, 3.228, 13.728], [-6.77, 3.859, 13.774], [2.8, 5.439, 13.853], [-0.334, 5.972, 13.859], [-6.489, 6.788, 13.806], [-0.789, 2.722, 13.932], [-3.312, 6.335, 14.008], [-7.95, 8.886, 15.246], [-4.756, 8.339, 15.346], [1.079, 3.968, 15.489], [-8.381, 5.789, 15.474], [-2.059, 4.552, 15.598], [-2.548, 1.45, 15.639], [-1.608, 7.723, 15.637], [-5.191, 5.143, 15.622], [-11.446, 6.453, 15.706], [-6.562, 7.081, 17.082], [-6.114, 10.151, 17.066], [2.8, 5.186, 17.212], [-7.02, 3.892, 17.176], [-9.627, 7.774, 17.187], [-0.724, 2.726, 17.238], [-3.427, 6.458, 17.232], [-0.297, 5.844, 17.28], [-3.861, 3.314, 17.275], [-1.661, 7.734, 18.88], [-2.088, 4.588, 18.881], [-2.502, 1.424, 18.87], [-4.804, 8.348, 18.787], [-5.25, 5.21, 18.835], [-7.852, 8.987, 18.801], [-8.352, 5.821, 18.762], [1.066, 3.935, 18.865], [-11.415, 6.456, 18.83], [-3.46, 6.473, 20.481], [-3.884, 3.317, 20.494], [-0.289, 5.847, 20.497], [-6.573, 7.088, 20.443], [-7.029, 3.955, 20.456], [-9.639, 7.714, 20.481], [-6.09, 10.261, 20.475], [-0.723, 2.688, 20.486], [2.855, 5.205, 20.48], [-1.67, 7.736, 22.121], [-2.102, 4.594, 22.098], [-2.512, 1.427, 22.105], [-4.786, 8.355, 22.1], [-5.253, 5.202, 22.122], [-7.871, 8.988, 22.122], [-8.326, 5.84, 22.127], [1.078, 3.95, 22.116], [-11.415, 6.466, 22.13]]}}, {"contact_face": "(111)", "contact_strains_percent": [2.3, 0.2], "area_angstrom2": 91.1, "formula": "Ge103In30Rh39", "electron_barrier_eV": 0.57, "hole_barrier_eV": 0.08, "interface_energy_J_per_m2": 0.56, "depth_of_the_deepest_atom_whose_bonding_differs_from_the_bulks_angstrom": 3.8, "k_mesh": [4, 2, 1], "largest_force_eV_per_angstrom": 0.081, "relaxation_settled": true, "thickest_mixed_layer_angstrom": 2.2, "contact_atoms": 69, "contact_atoms_over_3.6_angstrom_from_the_semiconductors": 32, "structure_from_the_learned_potential": {"lattice_angstrom": [[-8.027, 0.0, 0.0], [-4.013, -11.351, 0.0], [-4.194, -1.579, 37.936]], "species": ["In", "In", "In", "In", "In", "Rh", "Rh", "Rh", "Rh", "Rh", "In", "In", "In", "In", "In", "Ge", "Ge", "Ge", "Ge", "Ge", "Rh", "Rh", "Rh", "Rh", "Rh", "Ge", "Rh", "Rh", "Ge", "Ge", "Ge", "Ge", "Ge", "Ge", "Ge", "Ge", "Ge", "Ge", "Ge", "Ge", "Ge", "Ge", "Ge", "Ge", "Ge", "Ge", "Ge", "Ge", "Ge", "Ge", "Ge", "Ge", "Ge", "Ge", "Ge", "Ge", "Ge", "Ge", "Ge", "Ge", "Ge", "Ge", "Ge", "Ge", "Ge", "Ge", "Ge", "Ge", "Ge", "Ge", "Ge", "Ge", "Ge", "Ge", "Ge", "Ge", "Ge", "Ge", "Ge", "Ge", "Ge", "Ge", "Ge", "Ge", "Ge", "Ge", "Ge", "Ge", "Ge", "Ge", "Ge", "Ge", "Ge", "Ge", "Ge", "Ge", "Ge", "Ge", "Ge", "Ge", "Ge", "Ge", "Ge", "Ge", "Ge", "Ge", "Ge", "Ge", "Ge", "Ge", "Ge", "Ge", "Ge", "Ge", "Ge", "Ge", "Ge", "Rh", "Ge", "Rh", "Ge", "Rh", "Ge", "Rh", "Ge", "Rh", "Rh", "Rh", "Ge", "Ge", "Ge", "Ge", "Rh", "In", "In", "In", "In", "In", "Rh", "Rh", "Rh", "Rh", "In", "In", "In", "In", "In", "Rh", "Rh", "Rh", "Rh", "Rh", "In", "In", "In", "In", "In", "Rh", "Rh", "Rh", "Rh", "Rh", "In", "In", "In", "In", "In", "Rh", "Rh", "Rh", "Rh", "Rh"], "cartesian_positions_angstrom": [[-5.227, -2.684, -16.034], [-9.223, -9.541, -15.97], [-5.172, -7.213, -15.952], [-1.108, -0.47, -15.944], [-9.216, -4.92, -15.93], [-2.573, -2.633, -15.144], [-6.596, -5.098, -15.09], [-6.555, -0.409, -15.002], [-6.408, -9.703, -14.974], [-10.454, -7.018, -14.861], [-7.68, -2.828, -14.261], [-7.9, -7.649, -14.155], [-4.01, -4.6, -14.126], [-3.966, -0.537, -14.134], [-3.906, -9.104, -14.044], [-5.827, -10.858, -12.731], [-1.964, -2.556, -12.73], [-10.184, -10.923, -12.725], [-6.342, -5.841, -12.74], [-9.742, -5.966, -12.658], [-4.045, -6.464, -12.278], [-6.114, -8.45, -12.2], [-7.979, -1.145, -12.194], [-10.01, -8.452, -12.164], [-8.101, -4.272, -11.8], [-6.241, -2.688, -11.562], [-3.908, -3.359, -11.495], [-8.041, -10.391, -11.483], [-8.041, -7.728, -10.923], [-4.05, -8.378, -10.88], [-3.99, -1.194, -10.537], [-1.936, -4.086, -10.155], [-4.228, -5.481, -10.091], [-8.039, -0.1, -10.035], [-6.057, -9.919, -9.972], [-10.011, -9.908, -9.969], [-6.69, -4.79, -9.74], [-7.895, -6.895, -8.273], [-3.95, -7.043, -8.098], [-4.077, -1.523, -8.063], [-6.128, -2.942, -8.061], [-2.011, -2.85, -8.004], [-8.05, -1.436, -7.982], [-6.005, -8.445, -7.974], [-9.902, -8.408, -7.991], [-10.033, -9.932, -6.02], [-6.02, -9.932, -6.02], [-6.02, -4.257, -6.02], [-2.007, -4.257, -6.02], [-8.027, -5.676, -6.02], [-4.013, -5.676, -6.02], [-8.027, -11.351, -6.02], [-4.013, -11.351, -6.02], [-8.027, -7.095, -4.013], [-4.013, -7.095, -4.013], [-4.013, -1.419, -4.013], [-8.027, -1.419, -4.013], [-6.02, -2.838, -4.013], [-2.007, -2.838, -4.013], [-6.02, -8.514, -4.013], [-10.033, -8.514, -4.013], [-6.02, -4.257, -2.007], [-2.007, -4.257, -2.007], [-6.02, -9.932, -2.007], [-10.033, -9.932, -2.007], [-8.027, -11.351, -2.007], [-4.013, -11.351, -2.007], [-4.013, -5.676, -2.007], [-8.027, -5.676, -2.007], [-4.013, -1.419, 0.0], [-8.027, -1.419, 0.0], [-4.013, -7.095, 0.0], [-8.027, -7.095, 0.0], [-6.02, -8.514, 0.0], [-10.033, -8.514, 0.0], [-2.007, -2.838, 0.0], [-6.02, -2.838, 0.0], [-6.02, -9.932, 2.007], [-10.033, -9.932, 2.007], [-2.007, -4.257, 2.007], [-6.02, -4.257, 2.007], [-4.013, -5.676, 2.007], [-8.027, -5.676, 2.007], [-4.013, -11.351, 2.007], [-8.027, -11.351, 2.007], [-4.013, -7.095, 4.013], [-8.027, -7.095, 4.013], [-8.027, -1.419, 4.013], [-4.013, -1.419, 4.013], [-2.007, -2.838, 4.013], [-6.02, -2.838, 4.013], [-10.033, -8.514, 4.013], [-6.02, -8.514, 4.013], [-2.007, -4.257, 6.02], [-6.02, -4.257, 6.02], [-10.033, -9.932, 6.02], [-6.02, -9.932, 6.02], [-4.013, -11.351, 6.02], [-8.027, -11.351, 6.02], [-8.027, -5.676, 6.02], [-4.013, -5.676, 6.02], [-10.109, -8.386, 7.904], [-7.971, -1.438, 8.017], [-1.928, -2.885, 7.965], [-3.92, -1.502, 7.982], [-6.083, -8.499, 8.059], [-8.076, -7.038, 8.072], [-4.115, -7.021, 8.087], [-5.979, -2.89, 8.135], [-10.085, -9.8, 9.843], [-0.029, 0.092, 9.93], [-2.188, -4.139, 10.059], [-3.148, -0.86, 10.217], [-8.114, -5.697, 10.222], [-4.104, -5.708, 10.234], [-6.125, -4.163, 10.321], [-6.461, -9.182, 10.386], [-8.333, -10.4, 11.313], [-9.851, -8.065, 11.656], [-5.608, -11.061, 11.752], [-6.168, -7.173, 11.828], [-2.675, -2.564, 11.984], [-4.892, -1.402, 12.056], [-10.867, -11.301, 12.076], [-8.803, -4.133, 12.35], [-3.863, -6.852, 12.405], [-6.539, -3.054, 12.487], [-8.318, -6.471, 12.745], [-4.172, -9.323, 12.998], [-4.25, -4.34, 13.038], [-8.474, -1.541, 13.064], [-7.322, -10.65, 13.521], [-9.284, -9.137, 13.764], [-2.317, -6.526, 14.632], [-6.846, -4.668, 14.608], [-2.785, -2.09, 14.662], [-6.915, -8.045, 14.656], [-10.572, -11.238, 14.748], [-4.026, -8.686, 15.326], [-8.008, -2.065, 15.441], [-3.991, -4.406, 15.502], [-7.971, -11.149, 15.737], [-5.289, -11.034, 16.323], [-5.347, -2.107, 16.399], [-9.366, -4.26, 16.427], [-9.372, -8.85, 16.491], [-5.247, -6.546, 16.503], [-2.62, -6.546, 17.384], [-6.695, -4.291, 17.315], [-2.647, -1.969, 17.386], [-10.677, -11.127, 17.455], [-6.624, -8.811, 17.332], [-4.0, -4.265, 18.27], [-8.022, -2.007, 18.265], [-7.991, -11.07, 18.401], [-3.998, -8.829, 18.264], [-8.001, -6.567, 18.225], [-9.355, -8.811, 19.215], [-5.362, -6.552, 19.222], [-9.349, -4.288, 19.174], [-5.335, -2.001, 19.198], [-5.323, -11.082, 19.197], [-2.684, -6.561, 20.106], [-6.697, -4.276, 20.06], [-2.668, -1.998, 20.13], [-10.693, -11.086, 20.192], [-6.681, -8.807, 20.171], [-8.018, -11.063, 21.136], [-4.04, -8.824, 21.066], [-8.036, -6.542, 21.048], [-4.035, -4.288, 20.979], [-8.011, -2.003, 21.033]]}, "structure_relaxed_in_r2scan": {"lattice_angstrom": [[-8.027, 0.0, 0.0], [-4.013, -11.351, 0.0], [-4.191, -1.581, 37.929]], "species": ["In", "In", "In", "In", "In", "Rh", "Rh", "Rh", "Rh", "Rh", "In", "In", "In", "In", "In", "Ge", "Ge", "Ge", "Ge", "Ge", "Rh", "Rh", "Rh", "Rh", "Rh", "Ge", "Rh", "Rh", "Ge", "Ge", "Ge", "Ge", "Ge", "Ge", "Ge", "Ge", "Ge", "Ge", "Ge", "Ge", "Ge", "Ge", "Ge", "Ge", "Ge", "Ge", "Ge", "Ge", "Ge", "Ge", "Ge", "Ge", "Ge", "Ge", "Ge", "Ge", "Ge", "Ge", "Ge", "Ge", "Ge", "Ge", "Ge", "Ge", "Ge", "Ge", "Ge", "Ge", "Ge", "Ge", "Ge", "Ge", "Ge", "Ge", "Ge", "Ge", "Ge", "Ge", "Ge", "Ge", "Ge", "Ge", "Ge", "Ge", "Ge", "Ge", "Ge", "Ge", "Ge", "Ge", "Ge", "Ge", "Ge", "Ge", "Ge", "Ge", "Ge", "Ge", "Ge", "Ge", "Ge", "Ge", "Ge", "Ge", "Ge", "Ge", "Ge", "Ge", "Ge", "Ge", "Ge", "Ge", "Ge", "Ge", "Ge", "Ge", "Ge", "Rh", "Ge", "Rh", "Ge", "Rh", "Ge", "Rh", "Ge", "Rh", "Rh", "Rh", "Ge", "Ge", "Ge", "Ge", "Rh", "In", "In", "In", "In", "In", "Rh", "Rh", "Rh", "Rh", "In", "In", "In", "In", "In", "Rh", "Rh", "Rh", "Rh", "Rh", "In", "In", "In", "In", "In", "Rh", "Rh", "Rh", "Rh", "Rh", "In", "In", "In", "In", "In", "Rh", "Rh", "Rh", "Rh", "Rh"], "cartesian_positions_angstrom": [[-5.21, -2.698, -16.01], [-9.224, -9.556, -15.97], [-5.171, -7.213, -15.952], [-1.107, -0.462, -15.951], [-9.215, -4.937, -15.918], [-2.574, -2.628, -15.147], [-6.599, -5.087, -15.131], [-6.548, -0.463, -15.065], [-6.454, -9.67, -15.076], [-10.499, -7.043, -14.89], [-7.735, -2.842, -14.27], [-7.914, -7.61, -14.185], [-4.009, -4.609, -14.104], [-3.965, -0.507, -14.15], [-3.94, -9.151, -14.059], [-5.847, -10.86, -12.763], [-2.006, -2.655, -12.691], [-10.216, -10.971, -12.739], [-6.33, -5.81, -12.732], [-9.755, -5.976, -12.63], [-4.043, -6.48, -12.249], [-6.164, -8.448, -12.24], [-8.015, -1.174, -12.202], [-10.05, -8.477, -12.193], [-8.117, -4.268, -11.813], [-6.253, -2.686, -11.634], [-3.964, -3.412, -11.43], [-8.063, -10.425, -11.487], [-8.085, -7.798, -10.963], [-4.098, -8.48, -10.968], [-3.99, -1.212, -10.516], [-1.931, -4.107, -10.144], [-4.243, -5.516, -10.053], [-8.028, -0.134, -10.049], [-6.047, -9.938, -9.996], [-10.034, -9.914, -9.984], [-6.701, -4.789, -9.743], [-7.905, -6.901, -8.27], [-3.946, -7.043, -8.047], [-4.075, -1.559, -8.045], [-6.137, -2.958, -8.057], [-1.98, -2.858, -8.002], [-8.038, -1.428, -7.972], [-5.999, -8.456, -7.994], [-9.914, -8.423, -8.002], [-10.033, -9.932, -6.02], [-6.02, -9.932, -6.02], [-6.02, -4.257, -6.02], [-2.007, -4.257, -6.02], [-8.027, -5.676, -6.02], [-4.013, -5.676, -6.02], [-8.027, -11.351, -6.02], [-4.013, -11.351, -6.02], [-8.027, -7.095, -4.013], [-4.013, -7.095, -4.013], [-4.013, -1.419, -4.013], [-8.027, -1.419, -4.013], [-6.02, -2.838, -4.013], [-2.007, -2.838, -4.013], [-6.02, -8.514, -4.013], [-10.033, -8.514, -4.013], [-6.02, -4.257, -2.007], [-2.007, -4.257, -2.007], [-6.02, -9.932, -2.007], [-10.033, -9.932, -2.007], [-8.027, -11.351, -2.007], [-4.013, -11.351, -2.007], [-4.013, -5.676, -2.007], [-8.027, -5.676, -2.007], [-4.013, -1.419, 0.0], [-8.027, -1.419, 0.0], [-4.013, -7.095, 0.0], [-8.027, -7.095, 0.0], [-6.02, -8.514, 0.0], [-10.033, -8.514, 0.0], [-2.007, -2.838, 0.0], [-6.02, -2.838, 0.0], [-6.02, -9.932, 2.007], [-10.033, -9.932, 2.007], [-2.007, -4.257, 2.007], [-6.02, -4.257, 2.007], [-4.013, -5.676, 2.007], [-8.027, -5.676, 2.007], [-4.013, -11.351, 2.007], [-8.027, -11.351, 2.007], [-4.013, -7.095, 4.013], [-8.027, -7.095, 4.013], [-8.027, -1.419, 4.013], [-4.013, -1.419, 4.013], [-2.007, -2.838, 4.013], [-6.02, -2.838, 4.013], [-10.033, -8.514, 4.013], [-6.02, -8.514, 4.013], [-2.007, -4.257, 6.02], [-6.02, -4.257, 6.02], [-10.033, -9.932, 6.02], [-6.02, -9.932, 6.02], [-4.013, -11.351, 6.02], [-8.027, -11.351, 6.02], [-8.027, -5.676, 6.02], [-4.013, -5.676, 6.02], [-10.128, -8.384, 7.912], [-7.966, -1.424, 8.028], [-1.913, -2.904, 7.978], [-3.905, -1.51, 7.958], [-6.092, -8.472, 8.004], [-8.098, -7.02, 8.078], [-4.123, -6.994, 8.109], [-5.979, -2.882, 8.13], [-10.088, -9.706, 9.937], [-0.058, 0.137, 9.936], [-2.189, -4.136, 10.086], [-3.147, -0.867, 10.198], [-8.113, -5.67, 10.227], [-4.129, -5.678, 10.262], [-6.132, -4.125, 10.304], [-6.444, -9.278, 10.271], [-8.299, -10.405, 11.336], [-9.997, -8.004, 11.757], [-5.609, -11.058, 11.792], [-6.28, -7.27, 11.689], [-2.637, -2.562, 11.974], [-4.883, -1.433, 11.994], [-10.85, -11.236, 12.064], [-8.824, -4.128, 12.45], [-4.049, -6.827, 12.443], [-6.563, -3.027, 12.472], [-8.319, -6.488, 12.739], [-4.222, -9.324, 13.012], [-4.267, -4.258, 13.056], [-8.457, -1.506, 13.074], [-7.316, -10.779, 13.525], [-9.188, -9.164, 13.776], [-2.362, -6.523, 14.598], [-6.796, -4.635, 14.623], [-2.768, -2.132, 14.656], [-6.863, -8.054, 14.636], [-10.573, -11.225, 14.727], [-4.01, -8.681, 15.358], [-7.971, -2.096, 15.453], [-3.973, -4.426, 15.551], [-7.974, -11.168, 15.764], [-5.28, -11.049, 16.311], [-5.328, -2.116, 16.391], [-9.348, -4.289, 16.423], [-9.351, -8.841, 16.466], [-5.257, -6.556, 16.515], [-2.611, -6.576, 17.389], [-6.683, -4.291, 17.349], [-2.642, -1.988, 17.391], [-10.67, -11.132, 17.433], [-6.633, -8.83, 17.363], [-3.983, -4.284, 18.277], [-8.007, -2.016, 18.246], [-7.982, -11.086, 18.402], [-3.99, -8.842, 18.237], [-7.986, -6.577, 18.22], [-9.338, -8.815, 19.202], [-5.35, -6.565, 19.231], [-9.322, -4.301, 19.173], [-5.32, -2.008, 19.199], [-5.311, -11.094, 19.172], [-2.665, -6.574, 20.096], [-6.671, -4.285, 20.074], [-2.65, -2.011, 20.12], [-10.678, -11.096, 20.15], [-6.663, -8.814, 20.171], [-7.993, -11.044, 21.116], [-4.022, -8.858, 21.022], [-8.011, -6.556, 21.046], [-3.993, -4.303, 20.971], [-8.004, -2.016, 20.994]]}}, {"contact_face": "(110)", "contact_strains_percent": [2.3, 2.3], "area_angstrom2": 45.6, "formula": "Ge58In18Rh21", "electron_barrier_eV": 0.59, "hole_barrier_eV": 0.06, "interface_energy_J_per_m2": 0.61, "rough_electron_barriers_at_the_semiconductors_upper_and_lower_faces_from_the_field_in_its_middle_eV": [0.53, 0.65], "k_mesh": [6, 4, 1], "largest_force_eV_per_angstrom": 0.044, "relaxation_settled": true, "thickest_mixed_layer_angstrom": 0.5, "contact_atoms": 39, "contact_atoms_over_3.6_angstrom_from_the_semiconductors": 24, "structure_from_the_learned_potential": {"lattice_angstrom": [[0.0, 5.676, 0.0], [-8.027, 0.0, 0.0], [-0.132, -0.1, 43.407]], "species": ["In", "In", "In", "Rh", "Rh", "Rh", "In", "In", "Rh", "Rh", "In", "Rh", "Ge", "Ge", "Rh", "Ge", "Rh", "Ge", "Ge", "Ge", "Ge", "Ge", "Ge", "Ge", "Ge", "Ge", "Ge", "Ge", "Ge", "Ge", "Ge", "Ge", "Ge", "Ge", "Ge", "Ge", "Ge", "Ge", "Ge", "Ge", "Ge", "Ge", "Ge", "Ge", "Ge", "Ge", "Ge", "Ge", "Ge", "Ge", "Ge", "Ge", "Ge", "Ge", "Ge", "Ge", "Ge", "Ge", "Ge", "Ge", "Ge", "Ge", "Ge", "Ge", "Ge", "Ge", "Ge", "Ge", "Ge", "Rh", "Ge", "Ge", "Ge", "Rh", "In", "Rh", "Rh", "In", "In", "Rh", "Rh", "Rh", "In", "In", "In", "In", "In", "In", "Rh", "Rh", "Rh", "In", "In", "In", "Rh", "Rh", "Rh"], "cartesian_positions_angstrom": [[-5.615, 1.754, -18.434], [-2.894, 3.681, -18.426], [-0.181, 5.586, -18.393], [-2.854, 0.876, -18.488], [-5.589, 4.566, -18.454], [-0.192, 2.785, -18.44], [-4.17, 5.586, -16.368], [-1.478, 1.876, -16.279], [-4.462, 2.621, -16.14], [-1.467, 4.73, -16.065], [-6.932, 3.665, -16.017], [-6.936, 0.763, -15.811], [-2.958, 3.643, -14.493], [-0.496, 0.08, -14.05], [-5.098, 4.743, -14.063], [-5.376, 1.489, -14.042], [-2.748, 1.181, -14.054], [-0.086, 4.178, -12.152], [-5.994, 2.908, -12.125], [-2.084, 2.632, -12.126], [-3.948, 4.324, -11.951], [-0.005, 5.606, -10.108], [-6.05, 1.436, -10.103], [-1.98, 1.398, -10.002], [-4.017, 0.061, -9.982], [-6.034, 2.815, -8.049], [-8.011, 4.268, -8.039], [-1.99, 2.85, -8.025], [-4.026, 4.25, -8.029], [-6.02, 1.419, -6.02], [-2.007, 1.419, -6.02], [-4.013, 0.0, -6.02], [0.0, 0.0, -6.02], [-4.013, 4.257, -4.013], [0.0, 4.257, -4.013], [-2.007, 2.838, -4.013], [-6.02, 2.838, -4.013], [-2.007, 1.419, -2.007], [-6.02, 1.419, -2.007], [0.0, 0.0, -2.007], [-4.013, 0.0, -2.007], [0.0, 4.257, 0.0], [-4.013, 4.257, 0.0], [-6.02, 2.838, 0.0], [-2.007, 2.838, 0.0], [-6.02, 1.419, 2.007], [-2.007, 1.419, 2.007], [-4.013, 0.0, 2.007], [0.0, 0.0, 2.007], [-4.013, 4.257, 4.013], [0.0, 4.257, 4.013], [-2.007, 2.838, 4.013], [-6.02, 2.838, 4.013], [-2.007, 1.419, 6.02], [-6.02, 1.419, 6.02], [0.0, 0.0, 6.02], [-4.013, 0.0, 6.02], [-0.017, 4.228, 8.014], [-5.997, 2.859, 8.029], [-3.997, 4.288, 8.05], [-2.03, 2.81, 8.045], [0.001, 0.036, 9.96], [-6.017, 1.403, 10.007], [-2.013, 1.456, 10.114], [-4.024, 5.62, 10.132], [-7.902, 4.495, 12.08], [-1.904, 2.976, 12.09], [-4.114, 4.07, 12.103], [-6.146, 2.516, 12.211], [-7.045, 0.573, 13.908], [-1.416, 1.456, 13.961], [-4.543, 5.61, 13.974], [-7.045, 3.678, 14.375], [-3.005, 0.741, 15.676], [-2.986, 3.56, 15.936], [-0.434, 2.533, 15.946], [-5.513, 4.583, 16.003], [-5.672, 1.724, 16.089], [-0.379, 5.417, 16.154], [-4.343, 2.665, 18.28], [-1.676, 4.471, 18.308], [-7.011, 0.732, 18.325], [-1.702, 1.66, 18.272], [-4.302, 5.501, 18.278], [-7.018, 3.569, 18.289], [-0.341, 5.462, 20.517], [-5.678, 1.69, 20.521], [-3.014, 3.575, 20.53], [-0.334, 2.619, 20.52], [-5.681, 4.53, 20.522], [-3.01, 0.74, 20.516], [-7.029, 3.577, 22.722], [-4.359, 5.464, 22.748], [-1.657, 1.705, 22.738], [-7.031, 0.732, 22.749], [-4.346, 2.624, 22.741], [-1.676, 4.544, 22.746]]}, "structure_relaxed_in_r2scan": {"lattice_angstrom": [[0.0, 5.676, 0.0], [-8.027, 0.0, 0.0], [-0.15, -0.123, 43.311]], "species": ["In", "In", "In", "Rh", "Rh", "Rh", "In", "In", "Rh", "Rh", "In", "Rh", "Ge", "Ge", "Rh", "Ge", "Rh", "Ge", "Ge", "Ge", "Ge", "Ge", "Ge", "Ge", "Ge", "Ge", "Ge", "Ge", "Ge", "Ge", "Ge", "Ge", "Ge", "Ge", "Ge", "Ge", "Ge", "Ge", "Ge", "Ge", "Ge", "Ge", "Ge", "Ge", "Ge", "Ge", "Ge", "Ge", "Ge", "Ge", "Ge", "Ge", "Ge", "Ge", "Ge", "Ge", "Ge", "Ge", "Ge", "Ge", "Ge", "Ge", "Ge", "Ge", "Ge", "Ge", "Ge", "Ge", "Ge", "Rh", "Ge", "Ge", "Ge", "Rh", "In", "Rh", "Rh", "In", "In", "Rh", "Rh", "Rh", "In", "In", "In", "In", "In", "In", "Rh", "Rh", "Rh", "In", "In", "In", "Rh", "Rh", "Rh"], "cartesian_positions_angstrom": [[-5.604, 1.77, -18.409], [-2.872, 3.703, -18.367], [-0.154, 5.633, -18.372], [-2.826, 0.9, -18.458], [-5.566, 4.591, -18.414], [-0.161, 2.846, -18.395], [-4.145, 5.616, -16.349], [-1.416, 1.906, -16.251], [-4.444, 2.636, -16.157], [-1.44, 4.77, -16.1], [-6.909, 3.677, -15.985], [-6.894, 0.755, -15.853], [-2.923, 3.682, -14.518], [-0.462, 0.093, -14.039], [-5.079, 4.717, -14.104], [-5.358, 1.477, -14.027], [-2.722, 1.237, -14.093], [-0.118, 4.175, -12.128], [-6.031, 2.86, -12.099], [-2.106, 2.631, -12.112], [-4.0, 4.27, -11.939], [-0.017, 5.591, -10.084], [-6.082, 1.425, -10.069], [-1.991, 1.379, -10.002], [-4.04, 0.052, -10.0], [-6.044, 2.821, -8.037], [-8.029, 4.255, -8.023], [-2.007, 2.844, -8.029], [-4.037, 4.248, -8.032], [-6.02, 1.419, -6.02], [-2.007, 1.419, -6.02], [-4.013, 0.0, -6.02], [0.0, 0.0, -6.02], [-4.013, 4.257, -4.013], [0.0, 4.257, -4.013], [-2.007, 2.838, -4.013], [-6.02, 2.838, -4.013], [-2.007, 1.419, -2.007], [-6.02, 1.419, -2.007], [0.0, 0.0, -2.007], [-4.013, 0.0, -2.007], [0.0, 4.257, 0.0], [-4.013, 4.257, 0.0], [-6.02, 2.838, 0.0], [-2.007, 2.838, 0.0], [-6.02, 1.419, 2.007], [-2.007, 1.419, 2.007], [-4.013, 0.0, 2.007], [0.0, 0.0, 2.007], [-4.013, 4.257, 4.013], [0.0, 4.257, 4.013], [-2.007, 2.838, 4.013], [-6.02, 2.838, 4.013], [-2.007, 1.419, 6.02], [-6.02, 1.419, 6.02], [0.0, 0.0, 6.02], [-4.013, 0.0, 6.02], [-0.013, 4.224, 8.014], [-5.993, 2.855, 8.033], [-3.995, 4.285, 8.044], [-2.024, 2.809, 8.046], [0.019, 0.016, 9.972], [-6.023, 1.41, 10.021], [-2.005, 1.445, 10.106], [-4.015, 5.623, 10.119], [-7.911, 4.506, 12.124], [-1.883, 2.977, 12.069], [-4.12, 4.074, 12.084], [-6.097, 2.485, 12.263], [-7.071, 0.504, 13.975], [-1.472, 1.426, 13.954], [-4.507, 5.64, 13.965], [-7.038, 3.658, 14.438], [-3.027, 0.749, 15.764], [-2.983, 3.553, 15.918], [-0.498, 2.48, 15.944], [-5.44, 4.608, 16.015], [-5.674, 1.735, 16.075], [-0.41, 5.392, 16.142], [-4.347, 2.694, 18.255], [-1.685, 4.454, 18.286], [-7.02, 0.745, 18.295], [-1.71, 1.648, 18.246], [-4.304, 5.525, 18.268], [-7.022, 3.579, 18.214], [-0.355, 5.471, 20.474], [-5.678, 1.704, 20.482], [-3.023, 3.59, 20.499], [-0.323, 2.64, 20.457], [-5.71, 4.53, 20.468], [-3.019, 0.769, 20.484], [-7.031, 3.586, 22.668], [-4.366, 5.476, 22.694], [-1.649, 1.72, 22.687], [-7.036, 0.736, 22.689], [-4.344, 2.645, 22.712], [-1.695, 4.544, 22.707]]}}], "notes_on_the_results": {"notes": ["at hole barriers under 0.02 eV the Fermi level is inside r²SCAN's own valence band, whose holes may hold the barrier up", "in 2 of its 4 cells the two crystals have mixed, so the interface isn't abrupt: the barrier there is that of the mixed layer found, and not of the contact's own crystal and face, and the interface energy includes the heat of that reaction, as far as this thin cell and short search let it go", "the search could add or remove atoms at the chemical potentials given, as if from a reservoir, and the interface energy includes what that gained; had the two crystals been their only source, with pure elements left over, the same cells would give 0.85 J/m², or less if those elements reacted in turn"]}, "run_times": ["structure search with the learned potential PET-MAD, 5 runs (97 to 195 atoms): 484 to 933 s each on 16 vCPUs (AMD EPYC).", "r²SCAN relaxation in our DFT code, 2 runs (187 to 195 atoms): 137 to 440 s each on 60 vCPUs (AMD EPYC, Intel Xeon).", "r²SCAN single point in our DFT code (187 atoms): 1,190 s on 60 vCPUs (Intel Xeon).", "r²SCAN single point in our DFT code, 2 runs (172 to 195 atoms): 160 to 169 s each on 60 vCPUs (AMD EPYC, Intel Xeon).", "r²SCAN relaxation in our DFT code, 2 runs (97 to 172 atoms): 102 to 470 s each on 16 vCPUs (AMD EPYC, Intel Xeon).", "r²SCAN single point in our DFT code (97 atoms): 168 s on 16 vCPUs (AMD EPYC)."]}